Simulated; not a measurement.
{"formula": "MgHgSeS", "space_group": "R3m", "property": "band gap", "method": {"name": "HSE06, without phonons or spin–orbit coupling, but for the values that name the coupling", "program": "dft", "known_error": "In our tests on 150 semiconductors to which it gave 1 to 4 eV, HSE06 missed the measured gap by 0.3 eV on average, and was up to about 1 eV too narrow in ionic ones."}, "notes": ["The change that spin–orbit coupling makes to the gap is from HSE06 made self-consistent with it.", "In our tests on 16 gaps under 4 eV, HSE06 with the coupling was 0.2 eV narrower than measured on average, and it can be 1 eV narrower in an ionic crystal."], "structure": {"cell": {"a": 4.172, "c": 20.421}, "sites": [["Mg", "3a", 0, 0, 0], ["Hg", "3a", 0, 0, 0.4888], ["Se", "3a", 0, 0, 0.8739], ["S", "3a", 0, 0, 0.3639]], "relaxed_in": "r²SCAN+rVV10", "starting_structure": "a calculated one from the Alexandria database"}, "values": {"band_gap_eV": 1.24, "gap_type": "direct", "valence_top_at": "Γ", "conduction_bottom_at": "Γ", "least_direct_gap_eV": 1.24, "band_gap_with_spin_orbit_eV": 1.12, "least_direct_gap_with_spin_orbit_eV": 1.12}, "ground_state": {"method": "r²SCAN+rVV10", "program": "dft", "energy_above_hull_meV_per_atom": 99, "band_gap_eV": 0.75, "band_gap_with_spin_orbit_eV": 0.66, "magnetic_order": "none"}, "run_times": {"this_property": ["HSE06 single point with band energies (4 atoms, 196 k-points, bands at 1 k-point): 23 s on 16 vCPUs (AMD EPYC).", "HSE06 single point (4 atoms, 32 k-points): 6 s on 16 vCPUs (AMD EPYC).", "HSE06+SOC single point (4 atoms, 32 k-points): 18 s on 16 vCPUs (AMD EPYC).", "Together these used 13 vCPU-minutes."]}}